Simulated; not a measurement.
{"formula": "MgCoRu2C", "space_group": "P4/mmm", "property": "orbital make-up of the electronic states", "method": {"name": "r²SCAN, with Löwdin's projections of the states", "program": "our DFT code", "known_error": "In our tests on 61 crystals, our DFT code and VASP agreed within 0.05 eV on a centre and 1 point on a share nine times in ten, but another choice of orbitals often changes a share by 10 to 60% of itself, and typically moves a centre by 0.1 eV, or by 0.3 for an early metal's d and 0.7 for a metal's p."}, "notes": ["Our DFT code projects the states on free atoms' orbitals, made orthogonal by Löwdin's method, and our own script averages over energy, so counts and shares are approximate.", "A shell's centre is the mean energy of the middle 80% of its filled states, over all its element's atoms, and its marks are the means around their 10% and 90% points. Its count includes its share of the bonds, so a formally empty shell has one too.", "Energies are from the Fermi level, and states are counted down to −12 eV, or −17 for C 2p. A shell may have gaps between its marks, so its centre is a mean and needn't be a level. Weight in a distant band can pull a mark far out, and the centre too.", "Densities of states are of both spins, and are converged to about 5%, except beside narrow peaks and in dips. Those at the Fermi level are averaged over about 0.1 eV, so beside a steep edge they take in its tail.", "The rest of the states lies in shells that aren't named, such as most elements' outer s, or in no orbital, as between the atoms. Most metals' empty p shells aren't projected on, so their neighbours' counts and shares take in part of that weight.", "The remaining notes are on the crystal's structure and ground state.", "r²SCAN puts the magnetic metals Cr, Fe and Co too low in energy beside many of their compounds, so one that has been made can seem unstable, most of all where that element is among its competing phases.", "r²SCAN can give a metal moments that are too large, or that the real one lacks, and can choose the wrong order."], "values": {"filled_shells": {"Co 3d": {"electrons_per_atom": 7.6, "centre_eV": -2.37, "lower_mark_eV": -4.7, "upper_mark_eV": -0.6}, "Ru 4d": {"electrons_per_atom": 7.3, "centre_eV": -2.28, "lower_mark_eV": -5.3, "upper_mark_eV": -0.4}, "C 2p": {"electrons_per_atom": 3.3, "centre_eV": -5.51, "lower_mark_eV": -7.2, "upper_mark_eV": -2.4}}, "states_at_the_fermi_level_per_eV_per_atom": 0.7, "mean_states_per_eV_per_atom_in_ranges_from_the_fermi_level": {"−1.5 to 0 eV": 1.12, "−0.3 to 0 eV": 0.84, "0 to 0.3 eV": 0.51, "0 to 1.5 eV": 0.47}, "shares_at_the_fermi_level_percent": {"Ru 4d": 72, "Co 3d": 15, "C 2p": 3, "the rest": 11}, "states_at_the_fermi_level_per_eV_per_atom_of_its_element": {"Co 3d": 0.51, "Ru 4d": 1.25, "C 2p": 0.092}}, "structure": {"cell": {"a": 4.042, "c": 3.793}, "sites": [["Mg", "1a", 0, 0, 0], ["Co", "1c", 0.5, 0.5, 0], ["Ru", "2e", 0, 0.5, 0.5], ["C", "1d", 0.5, 0.5, 0.5]], "relaxed_in": "r²SCAN", "starting_structure": "a calculated one from the Alexandria database"}, "ground_state": {"method": "r²SCAN", "program": "our DFT code", "energy_above_hull_meV_per_atom": 92, "magnetic_order": "antiferromagnetic"}, "notes_on_the_results": {"notes": ["Within 1.5 eV of the Fermi level the density of states, per eV and atom and averaged over about 0.1 eV, is highest (1.70) at −0.80 eV. It stays above half of that from −2.12 to −0.18 eV, which reaches beyond those 1.5 eV. Within 1.5 eV of the Fermi level it is lowest (0.25) at +1.40 eV."]}, "run_times": {"this_property": ["Our DFT code, r²SCAN single point with density of states (10 atoms, 324 k-points, 2,448-point k-mesh for the density of states, spin-polarised): 30 s on 16 vCPUs (AMD EPYC)."]}}